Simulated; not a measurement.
{"series": "A molecule breaks one of a surface atom's bonds (the proton's relay: none; the surface: amorphous Si₃N₄ with 4.3 NH₂ and 4.3 NH per nm²; the site: 1; the bond: to *N (a back bond); the atom's end groups: (NH₂); the atom's bonds to the solid: 3)", "what_changes": "the etchant", "about": "These values are gathered from the members' own records, and the series may have further members that aren't given here. A pair of members is compared in the methods that have both. The methods disagree on it if two put it in opposite orders, each by more than any stated margin, and it's otherwise too close to tell if one is within that margin. Signs are counted likewise. A percentage is null where the mean size is within the margin. Agreement between methods doesn't show that they're right.", "quantities": [{"quantity": "the barrier from the lowest earlier minimum on the surface to the saddle, in eV", "methods_and_checks": ["Plane-wave PAW DFT on slabs in VASP 6.6.1, with no zero-point terms. A learned potential proposed the structures, r²SCAN+rVV10 converged them, and any other method is a single point on those. Where 17 saddles from the same search were set against experiments, mostly for small molecules on silicon and metals, r²SCAN+rVV10's energy from the gas was off by 0.38 eV on average (70% of their mean size), and too low in 16. Against seven measured activation energies of eliminations from silanes, halodisilanes and germanes in the gas, r²SCAN+rVV10 with zero-point terms was off by 0.18 eV on average (8%), and missed our mark on the changes between like reactions (0.28 eV off, or about 100% of their mean size). On those molecules ωB97M-V (7%) and CCSD(T) (5%) met our marks. The highest step of one atom's removal didn't predict the measured activation energies of eight whole etches of Si and SiO₂, and missed our mark. Three of those, all by halogens or their atoms, had a stage for which no path to a stable product was found, and the other five were off by 0.8 eV on average (about 80%). These checks, and any counts of repeated searches, are from calculations in our DFT code, another code. The quickest 26 of 28 steps that were searched afresh in both codes had the same sort of outcome, though in one a search found only a part of the path. Their r²SCAN+rVV10 barriers and other energies differed by a mean 0.018 eV (under 2%), and by at most 0.05 eV but for two reaction energies (0.13 and 0.28 eV), whose searches probably found different products. The other 2 weren't compared. RPBE has no dispersion term, so can put a state that dispersion binds, as it does a large adsorbed molecule, far too high. The methods' agreement is therefore also counted without it."], "members": [{"member": "HF", "note": "Its own record lists a doubt.", "r²SCAN+rVV10": 0.9, "HSE06-D3(BJ)": 1.02, "rev-vdW-DF2": 0.86, "RPBE": 1.05}, {"member": "H₂O", "note": "Its own record lists a doubt.", "r²SCAN+rVV10": 0.91, "HSE06-D3(BJ)": 1.0, "rev-vdW-DF2": 0.87, "RPBE": 1.07}], "agreement": {"margin": 0.03, "all methods but RPBE": {"on_each_member's_sign": {"agree": 2, "disagree": 0}, "on_each_pair's_order": {"agree": 0, "disagree": 0, "too_close_to_tell": 1}}, "all methods": {"on_each_member's_sign": {"agree": 2, "disagree": 0}, "on_each_pair's_order": {"agree": 0, "disagree": 0, "too_close_to_tell": 1}}, "HSE06-D3(BJ) against r²SCAN+rVV10": {"on_each_member's_sign": {"agree": 2, "disagree": 0}, "on_each_pair's_order": {"agree": 0, "disagree": 0, "too_close_to_tell": 1}, "mean_difference": 0.105, "mean_absolute_difference_as_percent_of_the_mean_size": 11.6, "mean_absolute_difference_in_changes_between_members_as_percent_of_their_mean_size": null}, "rev-vdW-DF2 against r²SCAN+rVV10": {"on_each_member's_sign": {"agree": 2, "disagree": 0}, "on_each_pair's_order": {"agree": 0, "disagree": 0, "too_close_to_tell": 1}, "mean_difference": -0.04, "mean_absolute_difference_as_percent_of_the_mean_size": 4.4, "mean_absolute_difference_in_changes_between_members_as_percent_of_their_mean_size": null}, "RPBE against r²SCAN+rVV10": {"on_each_member's_sign": {"agree": 2, "disagree": 0}, "on_each_pair's_order": {"agree": 0, "disagree": 0, "too_close_to_tell": 1}, "mean_difference": 0.155, "mean_absolute_difference_as_percent_of_the_mean_size": 17.1, "mean_absolute_difference_in_changes_between_members_as_percent_of_their_mean_size": null}}}, {"quantity": "the largest rise on the whole way from the reactants to the products, any desorption included, in eV", "methods_and_checks": ["Plane-wave PAW DFT on slabs in VASP 6.6.1, with no zero-point terms. A learned potential proposed the structures, r²SCAN+rVV10 converged them, and any other method is a single point on those. Where 17 saddles from the same search were set against experiments, mostly for small molecules on silicon and metals, r²SCAN+rVV10's energy from the gas was off by 0.38 eV on average (70% of their mean size), and too low in 16. Against seven measured activation energies of eliminations from silanes, halodisilanes and germanes in the gas, r²SCAN+rVV10 with zero-point terms was off by 0.18 eV on average (8%), and missed our mark on the changes between like reactions (0.28 eV off, or about 100% of their mean size). On those molecules ωB97M-V (7%) and CCSD(T) (5%) met our marks. The highest step of one atom's removal didn't predict the measured activation energies of eight whole etches of Si and SiO₂, and missed our mark. Three of those, all by halogens or their atoms, had a stage for which no path to a stable product was found, and the other five were off by 0.8 eV on average (about 80%). These checks, and any counts of repeated searches, are from calculations in our DFT code, another code. The quickest 26 of 28 steps that were searched afresh in both codes had the same sort of outcome, though in one a search found only a part of the path. Their r²SCAN+rVV10 barriers and other energies differed by a mean 0.018 eV (under 2%), and by at most 0.05 eV but for two reaction energies (0.13 and 0.28 eV), whose searches probably found different products. The other 2 weren't compared. RPBE has no dispersion term, so can put a state that dispersion binds, as it does a large adsorbed molecule, far too high. The methods' agreement is therefore also counted without it."], "members": [{"member": "HF", "note": "Its own record lists a doubt.", "r²SCAN+rVV10": 0.9, "HSE06-D3(BJ)": 1.02, "rev-vdW-DF2": 0.86, "RPBE": 1.05}, {"member": "H₂O", "note": "Its own record lists a doubt.", "r²SCAN+rVV10": 0.91, "HSE06-D3(BJ)": 1.0, "rev-vdW-DF2": 0.87, "RPBE": 1.07}], "agreement": {"margin": 0.03, "all methods but RPBE": {"on_each_member's_sign": {"agree": 2, "disagree": 0}, "on_each_pair's_order": {"agree": 0, "disagree": 0, "too_close_to_tell": 1}}, "all methods": {"on_each_member's_sign": {"agree": 2, "disagree": 0}, "on_each_pair's_order": {"agree": 0, "disagree": 0, "too_close_to_tell": 1}}, "HSE06-D3(BJ) against r²SCAN+rVV10": {"on_each_member's_sign": {"agree": 2, "disagree": 0}, "on_each_pair's_order": {"agree": 0, "disagree": 0, "too_close_to_tell": 1}, "mean_difference": 0.105, "mean_absolute_difference_as_percent_of_the_mean_size": 11.6, "mean_absolute_difference_in_changes_between_members_as_percent_of_their_mean_size": null}, "rev-vdW-DF2 against r²SCAN+rVV10": {"on_each_member's_sign": {"agree": 2, "disagree": 0}, "on_each_pair's_order": {"agree": 0, "disagree": 0, "too_close_to_tell": 1}, "mean_difference": -0.04, "mean_absolute_difference_as_percent_of_the_mean_size": 4.4, "mean_absolute_difference_in_changes_between_members_as_percent_of_their_mean_size": null}, "RPBE against r²SCAN+rVV10": {"on_each_member's_sign": {"agree": 2, "disagree": 0}, "on_each_pair's_order": {"agree": 0, "disagree": 0, "too_close_to_tell": 1}, "mean_difference": 0.155, "mean_absolute_difference_as_percent_of_the_mean_size": 17.1, "mean_absolute_difference_in_changes_between_members_as_percent_of_their_mean_size": null}}}, {"quantity": "the saddle's energy from the gas, in eV", "methods_and_checks": ["Plane-wave PAW DFT on slabs in VASP 6.6.1, with no zero-point terms. A learned potential proposed the structures, r²SCAN+rVV10 converged them, and any other method is a single point on those. Where 17 saddles from the same search were set against experiments, mostly for small molecules on silicon and metals, r²SCAN+rVV10's energy from the gas was off by 0.38 eV on average (70% of their mean size), and too low in 16. Against seven measured activation energies of eliminations from silanes, halodisilanes and germanes in the gas, r²SCAN+rVV10 with zero-point terms was off by 0.18 eV on average (8%), and missed our mark on the changes between like reactions (0.28 eV off, or about 100% of their mean size). On those molecules ωB97M-V (7%) and CCSD(T) (5%) met our marks. The highest step of one atom's removal didn't predict the measured activation energies of eight whole etches of Si and SiO₂, and missed our mark. Three of those, all by halogens or their atoms, had a stage for which no path to a stable product was found, and the other five were off by 0.8 eV on average (about 80%). These checks, and any counts of repeated searches, are from calculations in our DFT code, another code. The quickest 26 of 28 steps that were searched afresh in both codes had the same sort of outcome, though in one a search found only a part of the path. Their r²SCAN+rVV10 barriers and other energies differed by a mean 0.018 eV (under 2%), and by at most 0.05 eV but for two reaction energies (0.13 and 0.28 eV), whose searches probably found different products. The other 2 weren't compared. RPBE has no dispersion term, so can put a state that dispersion binds, as it does a large adsorbed molecule, far too high. The methods' agreement is therefore also counted without it."], "members": [{"member": "HF", "note": "Its own record lists a doubt.", "r²SCAN+rVV10": -0.12, "HSE06-D3(BJ)": 0.08, "rev-vdW-DF2": -0.11, "RPBE": 0.41}, {"member": "H₂O", "note": "Its own record lists a doubt.", "r²SCAN+rVV10": 0.17, "HSE06-D3(BJ)": 0.3, "rev-vdW-DF2": 0.19, "RPBE": 0.85}], "agreement": {"margin": 0.03, "all methods but RPBE": {"on_each_member's_sign": {"agree": 1, "disagree": 1}, "on_each_pair's_order": {"agree": 1, "disagree": 0}}, "all methods": {"on_each_member's_sign": {"agree": 1, "disagree": 1}, "on_each_pair's_order": {"agree": 1, "disagree": 0}}, "HSE06-D3(BJ) against r²SCAN+rVV10": {"on_each_member's_sign": {"agree": 1, "disagree": 1}, "on_each_pair's_order": {"agree": 1, "disagree": 0}, "mean_difference": 0.165, "mean_absolute_difference_as_percent_of_the_mean_size": 113.8, "mean_absolute_difference_in_changes_between_members_as_percent_of_their_mean_size": 24.1}, "rev-vdW-DF2 against r²SCAN+rVV10": {"on_each_member's_sign": {"agree": 2, "disagree": 0}, "on_each_pair's_order": {"agree": 1, "disagree": 0}, "mean_difference": 0.015, "mean_absolute_difference_as_percent_of_the_mean_size": 10.3, "mean_absolute_difference_in_changes_between_members_as_percent_of_their_mean_size": 3.4}, "RPBE against r²SCAN+rVV10": {"on_each_member's_sign": {"agree": 1, "disagree": 1}, "on_each_pair's_order": {"agree": 1, "disagree": 0}, "mean_difference": 0.605, "mean_absolute_difference_as_percent_of_the_mean_size": 417.2, "mean_absolute_difference_in_changes_between_members_as_percent_of_their_mean_size": 51.7}}}, {"quantity": "the adsorption energy, in eV", "methods_and_checks": ["Plane-wave PAW DFT on slabs in VASP 6.6.1, with no zero-point terms. A learned potential proposed the structures, r²SCAN+rVV10 converged them, and any other method is a single point on those. Where 17 saddles from the same search were set against experiments, mostly for small molecules on silicon and metals, r²SCAN+rVV10's energy from the gas was off by 0.38 eV on average (70% of their mean size), and too low in 16. Against seven measured activation energies of eliminations from silanes, halodisilanes and germanes in the gas, r²SCAN+rVV10 with zero-point terms was off by 0.18 eV on average (8%), and missed our mark on the changes between like reactions (0.28 eV off, or about 100% of their mean size). On those molecules ωB97M-V (7%) and CCSD(T) (5%) met our marks. The highest step of one atom's removal didn't predict the measured activation energies of eight whole etches of Si and SiO₂, and missed our mark. Three of those, all by halogens or their atoms, had a stage for which no path to a stable product was found, and the other five were off by 0.8 eV on average (about 80%). These checks, and any counts of repeated searches, are from calculations in our DFT code, another code. The quickest 26 of 28 steps that were searched afresh in both codes had the same sort of outcome, though in one a search found only a part of the path. Their r²SCAN+rVV10 barriers and other energies differed by a mean 0.018 eV (under 2%), and by at most 0.05 eV but for two reaction energies (0.13 and 0.28 eV), whose searches probably found different products. The other 2 weren't compared. RPBE has no dispersion term, so can put a state that dispersion binds, as it does a large adsorbed molecule, far too high. The methods' agreement is therefore also counted without it."], "members": [{"member": "HF", "note": "Its own record lists a doubt.", "r²SCAN+rVV10": -1.01, "HSE06-D3(BJ)": -0.94, "rev-vdW-DF2": -0.97, "RPBE": -0.64}, {"member": "H₂O", "note": "Its own record lists a doubt.", "r²SCAN+rVV10": -0.73, "HSE06-D3(BJ)": -0.7, "rev-vdW-DF2": -0.67, "RPBE": -0.23}], "agreement": {"margin": 0.03, "all methods but RPBE": {"on_each_member's_sign": {"agree": 2, "disagree": 0}, "on_each_pair's_order": {"agree": 1, "disagree": 0}}, "all methods": {"on_each_member's_sign": {"agree": 2, "disagree": 0}, "on_each_pair's_order": {"agree": 1, "disagree": 0}}, "HSE06-D3(BJ) against r²SCAN+rVV10": {"on_each_member's_sign": {"agree": 2, "disagree": 0}, "on_each_pair's_order": {"agree": 1, "disagree": 0}, "mean_difference": 0.05, "mean_absolute_difference_as_percent_of_the_mean_size": 5.7, "mean_absolute_difference_in_changes_between_members_as_percent_of_their_mean_size": 14.3}, "rev-vdW-DF2 against r²SCAN+rVV10": {"on_each_member's_sign": {"agree": 2, "disagree": 0}, "on_each_pair's_order": {"agree": 1, "disagree": 0}, "mean_difference": 0.05, "mean_absolute_difference_as_percent_of_the_mean_size": 5.7, "mean_absolute_difference_in_changes_between_members_as_percent_of_their_mean_size": 7.1}, "RPBE against r²SCAN+rVV10": {"on_each_member's_sign": {"agree": 2, "disagree": 0}, "on_each_pair's_order": {"agree": 1, "disagree": 0}, "mean_difference": 0.435, "mean_absolute_difference_as_percent_of_the_mean_size": 50.0, "mean_absolute_difference_in_changes_between_members_as_percent_of_their_mean_size": 46.4}}}, {"quantity": "the reaction energy, in eV", "methods_and_checks": ["Plane-wave PAW DFT on slabs in VASP 6.6.1, with no zero-point terms. A learned potential proposed the structures, r²SCAN+rVV10 converged them, and any other method is a single point on those. Where 17 saddles from the same search were set against experiments, mostly for small molecules on silicon and metals, r²SCAN+rVV10's energy from the gas was off by 0.38 eV on average (70% of their mean size), and too low in 16. Against seven measured activation energies of eliminations from silanes, halodisilanes and germanes in the gas, r²SCAN+rVV10 with zero-point terms was off by 0.18 eV on average (8%), and missed our mark on the changes between like reactions (0.28 eV off, or about 100% of their mean size). On those molecules ωB97M-V (7%) and CCSD(T) (5%) met our marks. The highest step of one atom's removal didn't predict the measured activation energies of eight whole etches of Si and SiO₂, and missed our mark. Three of those, all by halogens or their atoms, had a stage for which no path to a stable product was found, and the other five were off by 0.8 eV on average (about 80%). These checks, and any counts of repeated searches, are from calculations in our DFT code, another code. The quickest 26 of 28 steps that were searched afresh in both codes had the same sort of outcome, though in one a search found only a part of the path. Their r²SCAN+rVV10 barriers and other energies differed by a mean 0.018 eV (under 2%), and by at most 0.05 eV but for two reaction energies (0.13 and 0.28 eV), whose searches probably found different products. The other 2 weren't compared. RPBE has no dispersion term, so can put a state that dispersion binds, as it does a large adsorbed molecule, far too high. The methods' agreement is therefore also counted without it."], "members": [{"member": "HF", "note": "Its own record lists a doubt. It's to the lowest product found. The path's own is -1.81 eV in r²SCAN+rVV10. ", "r²SCAN+rVV10": -2.14, "HSE06-D3(BJ)": -1.98, "rev-vdW-DF2": -1.9, "RPBE": -1.66}, {"member": "H₂O", "note": "Its own record lists a doubt. It's to the lowest product found. The path's own is -1.55 eV in r²SCAN+rVV10.", "r²SCAN+rVV10": -1.66, "HSE06-D3(BJ)": -1.56, "rev-vdW-DF2": -1.47, "RPBE": -1.09}], "agreement": {"margin": 0.03, "all methods but RPBE": {"on_each_member's_sign": {"agree": 2, "disagree": 0}, "on_each_pair's_order": {"agree": 1, "disagree": 0}}, "all methods": {"on_each_member's_sign": {"agree": 2, "disagree": 0}, "on_each_pair's_order": {"agree": 1, "disagree": 0}}, "HSE06-D3(BJ) against r²SCAN+rVV10": {"on_each_member's_sign": {"agree": 2, "disagree": 0}, "on_each_pair's_order": {"agree": 1, "disagree": 0}, "mean_difference": 0.13, "mean_absolute_difference_as_percent_of_the_mean_size": 6.8, "mean_absolute_difference_in_changes_between_members_as_percent_of_their_mean_size": 12.5}, "rev-vdW-DF2 against r²SCAN+rVV10": {"on_each_member's_sign": {"agree": 2, "disagree": 0}, "on_each_pair's_order": {"agree": 1, "disagree": 0}, "mean_difference": 0.215, "mean_absolute_difference_as_percent_of_the_mean_size": 11.3, "mean_absolute_difference_in_changes_between_members_as_percent_of_their_mean_size": 10.4}, "RPBE against r²SCAN+rVV10": {"on_each_member's_sign": {"agree": 2, "disagree": 0}, "on_each_pair's_order": {"agree": 1, "disagree": 0}, "mean_difference": 0.525, "mean_absolute_difference_as_percent_of_the_mean_size": 27.6, "mean_absolute_difference_in_changes_between_members_as_percent_of_their_mean_size": 18.7}}}]}